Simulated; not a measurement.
{"formula": "Tl2MoF6", "space_group": "P-3m1", "property": "magnetic ordering temperature, exchange couplings and magnons", "method": {"name": "r²SCAN+U (U = 2.7 eV on Mo) fit to collinear orders' energies, with a classical Monte Carlo", "program": "The DFT code and UppASD 6.0.2", "known_error": "On oxides and fluorides with a U it was mostly too low, and came within a quarter of the measured ordering temperature for 7 of 9 in our first test but only 1 of 11 in a second, where it gave 0.1 to 2 times the measured one, and it was far too high for a ferromagnetic iodide."}, "notes": ["These values belong to the calculated collinear order, which may well not be the real one, and another order would have others.", "The couplings are from the energies of collinear orders, with the relaxed crystal held. 12 runs were made, in cells of up to 36 atoms. The k-meshes have 16 to 36 points.", "The model leaves out anisotropy, which can hold a collinear order against a small gain.", "The Curie–Weiss temperature is much rougher than an ordering temperature, and can have the wrong sign where couplings compete.", "A coupling's neighbours are the number of such pairs that an atom of its first site has, on average.", "With the same couplings, quantum spins S would have mean-field and Curie–Weiss temperatures (S + 1)/S times as large as these classical ones.", "With a U the couplings and magnons may still be too strong. Classical spins order too low, which can hide that in the temperature.", "The values leave out spin–orbit coupling.", "The remaining notes are on the crystal's structure and ground state.", "The gap in r²SCAN+U may be too narrow, but a U on Mo or W can also open a gap in a crystal that is really a metal.", "r²SCAN+U can choose the wrong magnetic order, or give one to a crystal that really has none."], "caution": "Some of these results are doubtful; see the notes after them.", "structure": {"cell": {"a": 5.994, "c": 4.83}, "sites": [["Tl", "2d", "1/3", "2/3", 0.3129], ["Mo", "1a", 0, 0, 0], ["F", "6i", 0.1562, 0.8438, 0.7687]], "relaxed_in": "r²SCAN+U (U = 2.7 eV on Mo)", "starting_structure": "a calculated one, made by putting other elements into a structure from the Materials Project or the Crystallography Open Database and relaxing it with the learned potential PET-OMat"}, "values": {"curie_temperature_K": null, "mean_field_temperature_K": null, "curie_weiss_temperature_K": -0.82, "model_keeps_the_order": false, "magnon_bandwidth_meV": null, "mean_spins_with_what_they_induce_μB": {"Mo": 2.0}, "chief_couplings": [{"pair": "Mo–Mo", "distance_Å": 4.83, "neighbours": 2, "J_meV": 0.0}, {"pair": "Mo–Mo", "distance_Å": 5.99, "neighbours": 6, "J_meV": -0.03}, {"pair": "Mo–Mo", "distance_Å": 7.7, "neighbours": 12, "J_meV": 0.0}]}, "ground_state": {"method": "r²SCAN+U", "program": "dft", "energy_above_hull_meV_per_atom": 0, "magnetic_order": "ferromagnetic", "kind_of_order_is_decided_in_this_method": false}, "notes_on_the_results": {"notes": ["They are fitted to E = −Σ J e·e over pairs of unit vectors, so a positive J favours parallel spins. There are 3 couplings, out to 7.7 Å, which take in those of longer bonds. The fit misses the energies by 0.00 meV per spin, where those energies span 0.15 meV per spin. One of the orders lies 0.14 meV per spin below the calculated order.", "All of one atom's couplings add up to: Mo −0.21 meV.", "Cooled in UppASD, the model ends in a spiral with a period of about 9.0 Å, 0.16 meV per spin below this order. In that state the Mo–Mo pairs at 5.99 Å that are parallel in this order have a mean cosine of −0.50, and the Mo–Mo pairs at 7.70 Å that are parallel in this order have a mean cosine of −0.50.", "In a classical Monte Carlo (UppASD) the cooled state orders at 0.26 K, against 0.44 K in mean field. Since that state isn't the collinear order that was calculated, neither of its temperatures is given as a value.", "The remaining notes are on the crystal's structure and ground state.", "The magnetic order is undecided, since the lowest states are too close to rank with confidence.", "The gap depends on the order: in r²SCAN+U and on the same k-points, another state, with opposed spins and no net moment, has a gap that is 0.06 eV wider."]}, "run_times": {"this_property": ["r²SCAN+U single point, 6 runs (18 atoms, 36 k-points, spin-polarised): 11 to 22 s each on 4 vCPUs (Intel Xeon), summing to 1.7 min.", "r²SCAN+U single point, 6 runs (36 atoms, spin-polarised): from 14 s (18 k-points) to 42 s (16 k-points) on 16 vCPUs, summing to 2.8 min.", "UppASD, classical Heisenberg Monte Carlo temperature scan with the model's ground state (1 spin and 10 couplings per cell, supercells of some thousands of spins): 24 s on 16 vCPUs (AMD EPYC).", "Together these used 58 vCPU-minutes."]}}